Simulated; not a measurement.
{"formula": "Ta2VRh9", "space_group": "P4/mmm", "property": "orbital make-up of the electronic states", "method": {"name": "r²SCAN, with Löwdin's projections of the states", "program": "our DFT code", "known_error": "In our tests on 61 crystals, our DFT code and VASP agreed within 0.05 eV on a centre and 1 point on a share nine times in ten, but another choice of orbitals often changes a share by 10 to 60% of itself, and typically moves a centre by 0.1 eV, or by 0.3 for an early metal's d and 0.7 for a metal's p."}, "notes": ["Our DFT code projects the states on free atoms' orbitals, made orthogonal by Löwdin's method, and our own script averages over energy, so counts and shares are approximate.", "A shell's centre is the mean energy of the middle 80% of its filled states, over all its element's atoms, and its marks are the means around their 10% and 90% points. Its count includes its share of the bonds, so a formally empty shell has one too.", "Energies are from the Fermi level, and states are counted down to −12 eV, or −17 for Ta 5d and V 3d. A shell may have gaps between its marks, so its centre is a mean and needn't be a level. Weight in a distant band can pull a mark far out, and the centre too.", "Densities of states are of both spins, and are converged to about 5%, except beside narrow peaks and in dips. Those at the Fermi level are averaged over about 0.1 eV, so beside a steep edge they take in its tail.", "The rest of the states lies in shells that aren't named, such as most elements' outer s, or in no orbital, as between the atoms. Most metals' empty p shells aren't projected on, so their neighbours' counts and shares take in part of that weight.", "These states are calculated without spin–orbit coupling, which would split Ta 5d."], "structure": {"cell": {"a": 3.836, "c": 11.497}, "sites": [["Ta", "2g", 0, 0, 0.3311], ["V", "1a", 0, 0, 0], ["Rh", "1c", 0.5, 0.5, 0], ["Rh", "2e", 0, 0.5, 0.5], ["Rh", "2h", 0.5, 0.5, 0.3312], ["Rh", "4i", 0, 0.5, 0.1608]], "relaxed_in": "r²SCAN", "starting_structure": "a calculated one from the Alexandria database"}, "values": {"filled_shells": {"Ta 5d": {"electrons_per_atom": 3.7, "centre_eV": -3.41, "lower_mark_eV": -5.6, "upper_mark_eV": -1.0}, "V 3d": {"electrons_per_atom": 3.7, "centre_eV": -2.38, "lower_mark_eV": -5.0, "upper_mark_eV": -0.6}, "Rh 4d": {"electrons_per_atom": 8.2, "centre_eV": -3.12, "lower_mark_eV": -5.3, "upper_mark_eV": -1.0}}, "states_at_the_fermi_level_per_eV_per_atom": 0.48, "mean_states_per_eV_per_atom_in_ranges_from_the_fermi_level": {"−1.5 to 0 eV": 1.01, "−0.3 to 0 eV": 0.54, "0 to 0.3 eV": 0.49, "0 to 1.5 eV": 0.83}, "shares_at_the_fermi_level_percent": {"Rh 4d": 75, "V 3d": 8, "Ta 5d": 6, "the rest": 11}, "states_at_the_fermi_level_per_eV_per_atom_of_its_element": {"Ta 5d": 0.18, "V 3d": 0.47, "Rh 4d": 0.48}}, "ground_state": {"method": "r²SCAN", "program": "our DFT code", "energy_above_hull_meV_per_atom": 8, "magnetic_order": "none"}, "notes_on_the_results": {"notes": ["Within 1.5 eV of the Fermi level the density of states, per eV and atom and averaged over about 0.1 eV, is highest (1.61) at +1.05 eV. It stays above half of that from +0.78 to +1.28 eV. Within 1.5 eV of the Fermi level it is lowest (0.46) at +0.10 eV."]}, "run_times": {"this_property": ["Our DFT code, r²SCAN single point with density of states (12 atoms, 243 k-points, 1,734-point k-mesh for the density of states): 23 s on 16 vCPUs (AMD EPYC)."]}}